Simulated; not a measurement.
{"formula": "Ca2LuRuO6", "space_group": "C2/m", "property": "effective masses", "method": {"name": "r²SCAN without spin–orbit coupling or phonons, as the bare bands' conductivity masses, averaged over each edge's carriers at 300 K", "program": "The DFT code and BoltzTraP2 26.3.1", "known_error": "We have no test on magnets or on bands as narrow as its holes', whose masses depend strongly on the functional, and whose real carriers often hop as small polarons."}, "notes": ["A carrier's mass is the harmonic mean over directions.", "The distance to the next band is the least at one k-point, among the states within 0.1 eV of the edge.", "The masses are averaged over magnetic domains.", "r²SCAN puts lutetium's filled 4f level too high, so it may form the valence top here or mix into it, where a real crystal's doesn't.", "The moments are held in their order, which a real crystal may have lost at 300 K. Another order, even of nearly the same energy, can halve or double a heavy mass.", "The remaining notes are on the crystal's structure and ground state.", "r²SCAN can choose the wrong magnetic order, or give one to a crystal that really has none."], "caution": "Some of these results are doubtful; see the notes after them.", "values": {"electron_mass_mₑ": 0.95, "electron_masses_by_direction_mₑ": {"normal to the bc plane": 0.68, "along b": 1.2, "along c": 1.2}, "electron_density_of_states_mass_mₑ": 2.0, "effective_density_of_conduction_states_at_300_K_per_cm3": 7.3e+19, "distance_to_the_next_conduction_band_of_its_spin_eV": 0.31, "hole_mass_mₑ": 4.4, "hole_masses_by_direction_mₑ": {"at 27° from [101]": 3.4, "along b": 5.2, "at 7° from [10−1]": 5.4}, "hole_density_of_states_mass_mₑ": 5.8, "effective_density_of_valence_states_at_300_K_per_cm3": 3.5e+20, "distance_to_the_next_valence_band_of_its_spin_eV": 0.07}, "structure": {"cell": {"a": 9.601, "b": 5.647, "c": 5.627, "beta": 124.39}, "sites": [["Ca", "4i", 0.247, 0, 0.7229], ["Lu", "2a", 0, 0, 0], ["Ru", "2d", 0, 0.5, 0.5], ["O", "4i", 0.2673, 0, 0.1566], ["O", "8j", 0.0623, 0.2598, 0.3277]], "relaxed_in": "r²SCAN", "starting_structure": "a calculated one, made by putting other elements into a structure from the Materials Project or the Crystallography Open Database and relaxing it with the learned potential PET-OMat"}, "ground_state": {"method": "r²SCAN", "program": "dft", "energy_above_hull_meV_per_atom": 26, "magnetic_order": "antiferromagnetic"}, "notes_on_the_results": {"notes": ["The gap of these bands, 1.10 eV, is well under HSE06's, 2.38, so their edges may be other states than the real ones, or have other shapes.", "The magnetic cell is twice as large as the crystal's primitive cell. That folds the bands, so the next band can be the same one, brought from another wavevector.", "The remaining notes are on the crystal's structure and ground state.", "The crystal lies 26 meV per atom above another structure of this formula, one from OQMD in space group P2_1/c.", "Without a U, the gap in r²SCAN of a compound with moments on an open d shell can be several times too narrow.", "The ground state leaves out spin–orbit coupling, which is strong on Ru, and can change or remove the moments, and with them the order and any gap."]}, "run_times": {"this_property": ["r²SCAN single point with band energies, 6 runs (20 atoms, 150 k-points, spin-polarised): from 21 s (bands at 1 k-point) to 78 s (bands at 110 k-points) on 16 vCPUs (Intel Xeon), summing to 5.1 min.", "BoltzTraP2, band interpolation and Boltzmann transport (20 atoms, 12 bands, 637 irreducible k-points): 12 s on 4 vCPUs (AMD EPYC).", "Together these used 83 vCPU-minutes."]}}